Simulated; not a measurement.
{"formula": "LaNi4Cu", "space_group": "P-6m2", "property": "optical response and colour of a metal", "method": {"name": "r²SCAN", "program": "dft", "known_error": "In our tests on 21 metals, its reflectance near 633 nm missed the measured one by 4 percentage points in the median, but by 19 to 28 in copper, TiN and AuAl₂, and in an earlier test by 38 in VN."}, "notes": ["The spectrum is that of independent particles, without local fields or spin–orbit coupling. The free electrons' damping isn't calculated, but taken as 0.1 eV. The transitions between bands are smeared by 0.1 eV, and their lifetimes, which would smooth peaks and dips, are left out.", "A reflectance is a flat surface's at normal incidence, and the colour is that of its mirror reflection in daylight. They and ε are means over polarisations. The film is free-standing and has that mean ε, and the sunlight is AM1.5G. The sphere is far smaller than the wavelength, and a value for a range is a mean over photon energy.", "These are the figures of the magnetic order that is given, and can change much with that order. The plasma energy and colour can be far off if the moments are false. r²SCAN misplaces the f levels of La, so the transitions from or to them are unreliable.", "The lowest plasmon is taken as the first energy at which ε₁ rises through zero with an ε₂ under 2, or under 5 if that zero is sharp. The strongest peak of energy loss can lie far higher. Over 8 eV ε₁ often grazes zero, so the plasmon can be many eV wide, and another zero could have counted. Its energy hasn't been tested against measurement."], "caution": "The crystal's structure or ground state is in some doubt; see the notes after the results.", "values": {"unscreened_plasma_energy_of_free_electrons_eV": 3.38, "least_unscreened_plasma_energy_over_polarisations_eV": 3.09, "polarisation_of_plasmon_and_onset": "along c", "lowest_plasmon_eV": 19.23, "interband_onset_eV": null, "reflectance_percent": {"450 nm": 55, "550 nm": 60, "633 nm": 64, "650 nm": 64}, "permittivity_at_633_nm": {"ε1": -7.9, "ε2": 24}, "interband_ε2": {"0.5 eV": 57, "0.75 eV": 48, "1 eV": 47, "1.25 eV": 40, "1.5 eV": 35, "2 eV": 22, "3 eV": 12, "5 eV": 7.3}, "plasmonic_quality_−ε1/ε2_at_633_nm": 0.33, "colour_CIELAB": {"L*": 82, "a*": 0, "b*": 5, "C*": 5}, "sunlight_absorbed_by_an_opaque_piece_percent": 37, "daylight_through_a_10_nm_film_percent": 22, "width_of_hyperbolic_range_eV": 0.0, "absorption_of_a_small_sphere_in_water_um2_per_um3": {"400 to 700 nm": 17, "700 to 1350 nm": 3.7}, "mean_interband_ε2_from_800_to_2500_nm": 44}, "structure": {"cell": {"a": 5.003, "c": 3.935}, "sites": [["La", "1a", 0, 0, 0], ["Ni", "1c", "1/3", "2/3", 0], ["Ni", "3k", 0.4993, 0.5007, 0.5], ["Cu", "1e", "2/3", "1/3", 0]], "relaxed_in": "r²SCAN", "starting_structure": "a calculated one from the Materials Project"}, "ground_state": {"method": "r²SCAN", "program": "dft", "energy_above_hull_meV_per_atom": 2, "magnetic_order": "ferromagnetic"}, "notes_on_the_results": {"notes": ["The free electrons' plasma energy is 3.38 eV (3.1 across c and 3.9 along c). The plasmon is given for light polarised along c, where the crystal conducts best. That polarisation's ε₁ first rises through zero at 0.66 eV, but with an ε₂ of 65 that is too damped to count as a plasmon. The lowest zero that is sharp, or has little loss, is the plasmon at 19.23 eV.", "For light polarised along c, the ε₂ of the transitions between bands is already over 1 at 0.3 eV, the lowest energy that is looked at, so no onset is given. A clear window, in which it stays under 1 just above the plasmon, is looked for only where the plasmon lies under 5 eV.", "At 633 nm, depending on the polarisation, it reflects 62% across c and 68% along c, a contrast of 5 points by the unrounded values.", "The absorption of a small sphere of it in water has no strong, clear peak between 0.5 and 5 eV, but rises to 72 μm² per μm³ by 5 eV. The sphere's plasmon needs ε₁ near −3.5 and a small ε₂.", "From 0.79 eV to 1.52 eV, ε₁ is negative for one polarisation and positive for another. But to count as hyperbolic it has to be larger in size than ε₂ in both, and no such range is 0.05 eV wide. Within that stretch it comes nearest at 1.01 eV, where ε is 11 + 44i across c and −14 + 57i along c.", "The remaining notes are on the crystal's structure and ground state.", "DFT often gives a metal weak moments that the real one lacks, so this one's may not be real."]}, "run_times": {"this_property": ["r²SCAN single point with independent-particle optics (6 atoms, 1,300 k-points, 59 empty bands, k·p interpolation between the k-points, spin-polarised): 48 min on 4 vCPUs (AMD EPYC)."]}}